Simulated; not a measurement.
{"formula": "PtAsSe", "space_group": "P2_13", "property": "electric field gradients and quadrupole couplings", "method": {"name": "r²SCAN", "program": "dft", "known_error": "In our tests on 74 crystals, 83 quadrupole couplings of various elements lay typically 10% from the measured ones, and within 25% four times in five, though small ones can be far off."}, "notes": ["The gradients are for atoms at rest. Vzz is the tensor's principal value of largest size. A coupling is the size of eQVzz/h, for the isotope's tabulated quadrupole moment Q (Stone, IAEA, INDC(NDS)-0833, 2021).", "Spin–orbit coupling is left out, which can move the gradients at and beside Pt. In our tests it moved some heavy elements' by next to nothing, and Bi's in Bi₂Se₃ by over half."], "caution": "Some of these results are doubtful; see the notes after them.", "structure": {"cell": {"a": 6.14}, "sites": [["Pt", "4a", 0.0095, 0.0095, 0.0095], ["As", "4a", 0.6169, 0.6169, 0.6169], ["Se", "4a", 0.3847, 0.3847, 0.3847]], "relaxed_in": "r²SCAN", "starting_structure": "a calculated one from the Alexandria database"}, "values": {"sites": {"Pt": {"Vzz_1e21_V_per_m2": null}, "As": {"Vzz_1e21_V_per_m2": 17.4, "asymmetry": 0.0, "Vzz_axis": "along ⟨111⟩ (towards a neighbouring Se)", "isotope": "75As", "quadrupole_coupling_size_MHz": 131, "highest_NQR_line_MHz": 65.6}, "Se": {"Vzz_1e21_V_per_m2": 7.03, "asymmetry": 0.0}}}, "ground_state": {"method": "r²SCAN", "program": "dft", "energy_above_hull_meV_per_atom": 91, "magnetic_order": "none"}, "notes_on_the_results": {"notes": ["In 10²¹ V/m², Vzz comes out as −2.47 (asymmetry 0.00) at Pt. That isn't given as a value, since it's what is left of large parts that cancel, on which our codes have disagreed.", "Among the atoms of As, Vzz lies along 4 different directions.", "By Löwdin's projections, As's p orbital along the axis of Vzz holds 0.89 electrons, and the two across it 1.18 each on average. These counts move charge from anions to cations, so they compare only between sites with like neighbours, and to about 0.03 electron. In our tests such counts followed large changes of a gradient, but not always those of about 10%.", "At Se, a coarser mesh of k-points may change the gradient by up to a quarter, or by 0.04 × 10²¹ V/m² where it is small."]}, "run_times": {"this_property": ["r²SCAN single point with electric field gradients, 2 runs (12 atoms): 39 s (432 k-points) and 61 s (864 k-points) on 4 vCPUs (Intel Xeon).", "r²SCAN single point (12 atoms, 432 k-points): 42 s on 4 vCPUs (Intel Xeon).", "Together these used 9.5 vCPU-minutes."]}}